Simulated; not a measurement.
{"formula": "Ba3LaS4", "space_group": "Cmmm", "property": "Bader charges", "method": {"name": "r²SCAN+rVV10, with Bader's analysis of the density", "program": "our DFT code", "known_error": "In our tests on over 100 crystals, our DFT code's and VASP's mean charges of an element differed by 0.01 e in the median, and by about 0.3 e at most, in perchlorates, where our DFT code's match a calculation with all the electrons."}, "notes": ["A Bader charge is not an oxidation state: in a salt it's usually smaller, and in an alloy it also counts how the atoms share the space.", "Our own script averages the atoms' charges, and gives any maximum of the density on a bond between two like atoms of a non-metal or metalloid to those atoms.", "Electrons between the atoms, as in an electride, count as an atom's unless the density has a maximum there."], "values": {"mean_charges_e": {"Ba": 1.37, "La": 1.81, "S": -1.48}, "mean_basin_volumes_Å3": {"Ba": 27.5, "La": 23.3, "S": 34.1}}, "structure": {"cell": {"a": 8.86, "b": 12.466, "c": 4.385}, "sites": [["Ba", "2a", 0, 0, 0], ["Ba", "4f", 0.25, 0.25, 0.5], ["La", "2b", 0.5, 0, 0], ["S", "4h", 0.2686, 0, 0.5], ["S", "4i", 0, 0.2619, 0]], "relaxed_in": "r²SCAN+rVV10", "starting_structure": "a calculated one from the Alexandria database"}, "ground_state": {"method": "r²SCAN+rVV10", "program": "our DFT code", "energy_above_hull_meV_per_atom": 33, "magnetic_order": "none"}, "run_times": {"this_property": ["Our DFT code, r²SCAN+rVV10 single point with Bader charges (8 atoms, 384 k-points): 6 s on 16 vCPUs (AMD EPYC)."]}}